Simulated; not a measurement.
{"material": "Im-3m Mo(111) on Fd-3m Pd₁₃Te₃(111)", "family": "joints between two conductors", "design": {"substrate": "Pd13Te3", "film": "Mo", "fit": 1}, "method": "One abrupt interface between two stoichiometric slabs in vacuum, at 0 K, with the film strained to the substrate. Indices are on the axes of each space group's standard setting. Each crystal was relaxed beforehand in r²SCAN+rVV10 in VASP. The learned potential PET-MAD ranked its faces and endings, and with D3 chose the arrangement, and but for magnetic metals and some other magnets set the film's thinning and inner displacements and each slab's far face, which DFT holds as they are. r²SCAN+rVV10 in our DFT code (PAW, 480 eV, dipole correction) relaxed up to 6 Å on each side of the interface, and the same atoms of each slab alone, for up to three pairs of endings. The values are those of the pair with the highest work of separation less the cost of its two cuts, which is the potential's less what the bare slabs gain in DFT.", "check_against_measurements": {"summary": "The works were compared with published values for 30 pairs. The 6 pairs of solid elements, whose values rest on estimated surface energies, were 0.27 J/m² off (root mean square), but the 24 of a metal on a carbide, nitride or boride, mostly measured as liquid drops and then raised by 28% (the median by which the solid metals' calculated surface energies exceed their liquids' measured surface tensions), were 1.3 J/m² too high on average, and their differences hardly beat predicting none (1.15 against 1.26 J/m²). The work functions of 41 faces, nearly all of elements, were 0.31 eV off, and 0.11 eV too low on average. Works between other compounds, and the distance, are unchecked. About a fifth of the library was added after this comparison: most of its magnets, ordered alloys and semimetals, every crystal of over 24 atoms, and those with Pr, Nd or a noble gas.", "properties": {"work of separation": {"bar": "missed, with an error in a change of 1.18 J/m², against a bar of 0.45 and 1.44 for predicting no change", "least_change_taken_as_resolved": "1.45 J/m²"}, "contact potential": {"bar": "missed, with an error in a change of 0.41 eV, against a bar of 0.30 and 0.82 for predicting no change", "least_change_taken_as_resolved": "0.45 eV"}}}, "warnings": ["Only those faces of Pd₁₃Te₃ that have small cells were tried, so it may have one of lower energy.", "Nothing tests how far the two crystals would react in time, or whether this interface could be grown. Other faces, endings or oxygen contents can give very different values."], "substrate": {"formula": "Pd13Te3", "space_group": "Fd-3m", "lattice_lengths_A": [12.745, 12.745, 12.745], "face": "(111)", "cells_in_the_ending": 1, "outer_planes_before_relaxing": "Pd₄, Pd₃Te at 0.8 Å, Pd₃Te at 1.8 Å, Pd₃Te at 2.8 Å", "on_the_relaxed_bare_face": "each element's outermost atom lies at a depth of 0.0 Å for Pd and 0.6 Å for Te", "bare_work_function_eV": 4.66}, "film": {"formula": "Mo", "space_group": "Im-3m", "lattice_lengths_A": [3.149, 3.149, 3.149], "face": "(111)", "cells_in_the_ending": 1, "outer_planes_before_relaxing": "Mo, Mo at 0.9 Å, Mo at 1.8 Å, Mo at 2.7 Å", "note": "The lattice lengths are the unstrained crystal's, and the bare levels the strained film's.", "bare_work_function_eV": 3.99}, "fit": "4 cells of Mo(111) on 1 of Pd₁₃Te₃(111), with [01-1] along [10-1], in 70.3 Å² and 116 atoms; the film is strained by +1.2% and +1.2% in the plane and −0.7% along its normal", "values": {"work_of_separation_J_per_m2": 4.77, "shortest_distance_across_A": 2.65, "contact_potential_eV": -0.67}, "standard_errors": {}, "definitions": {"work_of_separation_J_per_m2": "The energy to part the interface into two relaxed slabs, with the film still strained.", "shortest_distance_across_A": "The shortest distance between an atom of the substrate and one of the film.", "contact_potential_eV": "The film's work function less the substrate's, on the bare faces that join."}, "search": ["the learned potential PET-MAD, with D3's dispersion, relaxed 48 placings of 3 pairs of endings, and has a work of separation of 5.00 J/m² for this one", "Pd₁₃Te₃ ends, before relaxing and in one cell of its face, in Pd₄, Pd₃Te at 0.8 Å, Pd₃Te at 1.8 Å, Pd₃Te at 2.8 Å"], "other_endings": ["in the same DFT with Pd₁₃Te₃ ending in Pd, Pd₄ at 1.0 Å, Pd₃Te at 1.8 Å, Pd₃Te at 2.8 Å (the cut goes through a plane of Pd₄, and leaves it partly filled, with Pd), which ranks 0.36 J/m² behind: contact potential −0.70 eV and work of separation 4.45 J/m², with a bare work function of 4.69 eV for Pd₁₃Te₃ and Mo–Pd nearest across (its joined cell's furthest atom, of Pd, moved 1.55 Å; less sure, for a rearranged joined cell)", "in the same DFT with Pd₁₃Te₃ ending in Pd₄, PdTe₃ at 0.9 Å, Pd₄ at 1.8 Å, Pd₄ at 2.9 Å, which ranks 0.63 J/m² behind: contact potential −0.61 eV and work of separation 4.14 J/m², with a bare work function of 4.60 eV for Pd₁₃Te₃ and Mo–Pd nearest across (its joined cell's furthest atom, of Mo, moved 0.27 Å)"], "bonding": "shortest distance across 2.65 Å (Mo–Pd, the film's atom first); contacts within 1.17 times their covalent radii and 0.7 Å of both atoms' shortest: Mo–Pd 61.1 per nm² at 2.65–3.29 Å, Mo–Te 7.1 per nm² at 2.79–3.41 Å", "structure": {"cell_A": [[9.012, 0.0, 0.0], [-4.506, 7.804, 0.0], [0.0, 0.0, 38.4]], "symbols": "Pd Pd Pd Pd Pd Te Te Te Pd Pd Pd Pd Pd Pd Pd Pd Pd Pd Pd Te Pd Pd Pd Te Te Pd Pd Pd Pd Pd Pd Pd Pd Pd Pd Pd Pd Te Te Te Pd Pd Pd Pd Pd Pd Pd Pd Pd Pd Pd Te Pd Pd Pd Te Te Pd Pd Pd Pd Pd Pd Pd Mo Mo Mo Mo Mo Mo Mo Mo Mo Mo Mo Mo Mo Mo Mo Mo Mo Mo Mo Mo Mo Mo Mo Mo Mo Mo Mo Mo Mo Mo Mo Mo Mo Mo Mo Mo Mo Mo Mo Mo Mo Mo Mo Mo Mo Mo Mo Mo Mo Mo Mo Mo", "substrate_atoms": 64, "positions_from_the_learned_potential_A": [[4.51, 2.61, 6.78], [-2.23, 6.5, 6.79], [0.01, 2.64, 6.79], [2.24, 6.5, 6.79], [0.0, 0.01, 7.56], [2.25, 3.91, 7.27], [-2.24, 3.91, 7.27], [0.01, 7.8, 7.27], [6.68, 1.35, 8.13], [4.51, 5.12, 8.13], [2.34, 1.35, 8.13], [0.0, 5.21, 8.3], [-2.43, 6.61, 9.39], [2.44, 6.61, 9.4], [0.01, 2.39, 9.39], [4.51, 2.6, 9.46], [0.0, 7.7, 9.95], [2.16, 3.96, 9.95], [-2.16, 3.96, 9.95], [0.0, 0.0, 10.18], [6.75, 1.31, 11.05], [2.27, 1.31, 11.05], [4.51, 5.19, 11.05], [0.0, 5.2, 11.04], [4.51, 2.6, 11.98], [0.0, 2.73, 12.07], [-2.14, 6.44, 12.07], [2.14, 6.44, 12.07], [0.0, 0.0, 12.66], [2.44, 3.79, 12.82], [6.57, 3.79, 12.82], [4.51, 0.22, 12.82], [-0.0, 5.2, 13.82], [6.87, 1.23, 13.91], [4.51, 5.34, 13.91], [2.14, 1.23, 13.91], [4.51, 2.6, 14.74], [-2.25, 6.5, 14.74], [2.25, 6.5, 14.74], [-0.0, 2.6, 14.74], [2.16, 3.96, 15.56], [-0.0, 7.7, 15.56], [-2.16, 3.96, 15.56], [4.5, 7.8, 15.66], [6.6, 1.39, 16.62], [2.4, 1.39, 16.63], [4.5, 5.01, 16.63], [-0.01, 5.21, 16.67], [-0.01, 2.5, 17.42], [-2.36, 6.55, 17.42], [2.34, 6.56, 17.42], [4.5, 2.59, 17.43], [2.27, 3.89, 18.45], [6.72, 3.89, 18.45], [4.49, 0.03, 18.45], [9.0, 0.01, 18.36], [-0.01, 5.19, 19.18], [4.49, 5.33, 19.38], [6.85, 1.24, 19.38], [2.14, 1.24, 19.38], [4.49, 2.61, 20.08], [-2.13, 6.42, 20.25], [2.1, 6.43, 20.26], [-0.02, 2.75, 20.25], [6.74, 3.9, 31.62], [-0.03, 2.6, 30.9], [-0.03, 5.2, 30.2], [6.73, 3.9, 29.21], [-0.03, 2.6, 28.32], [-0.03, 5.2, 27.43], [6.73, 3.9, 26.48], [-0.03, 2.6, 25.57], [-0.03, 5.2, 24.67], [6.73, 3.9, 23.77], [-0.03, 2.59, 22.94], [-0.03, 5.2, 21.96], [6.66, 3.86, 21.26], [-0.02, 7.8, 31.62], [2.23, 6.5, 30.9], [6.73, 1.3, 30.2], [-0.03, 7.8, 29.21], [2.22, 6.5, 28.32], [6.73, 1.3, 27.43], [-0.03, 7.8, 26.48], [2.22, 6.5, 25.57], [6.73, 1.3, 24.69], [-0.03, 7.8, 23.77], [2.23, 6.5, 22.94], [6.75, 1.29, 22.02], [4.48, 0.09, 21.26], [2.23, 3.9, 31.62], [4.48, 2.6, 30.9], [4.48, 5.2, 30.2], [2.23, 3.9, 29.21], [4.48, 2.6, 28.32], [4.48, 5.2, 27.43], [2.22, 3.9, 26.48], [4.48, 2.6, 25.57], [4.48, 5.2, 24.69], [2.23, 3.9, 23.77], [4.48, 2.6, 22.9], [4.48, 5.23, 22.02], [2.31, 3.85, 21.26], [4.48, 7.8, 31.62], [-2.28, 6.5, 30.9], [2.23, 1.3, 30.2], [4.48, 7.8, 29.21], [-2.28, 6.5, 28.32], [2.22, 1.3, 27.43], [4.47, 7.8, 26.48], [-2.28, 6.5, 25.57], [2.23, 1.3, 24.69], [4.48, 7.8, 23.79], [-2.29, 6.5, 22.94], [2.2, 1.29, 22.02], [4.49, 7.8, 21.16]], "relaxed_positions_A": [[4.51, 2.61, 6.78], [-2.23, 6.5, 6.79], [0.01, 2.64, 6.79], [2.24, 6.5, 6.79], [0.0, 0.01, 7.56], [2.25, 3.91, 7.27], [-2.24, 3.91, 7.27], [0.01, 7.8, 7.27], [6.68, 1.35, 8.13], [4.51, 5.12, 8.13], [2.34, 1.35, 8.13], [0.0, 5.21, 8.3], [-2.43, 6.61, 9.39], [2.44, 6.61, 9.4], [0.01, 2.39, 9.39], [4.51, 2.6, 9.46], [0.0, 7.7, 9.95], [2.16, 3.96, 9.95], [-2.16, 3.96, 9.95], [0.0, 0.0, 10.18], [6.75, 1.31, 11.05], [2.27, 1.31, 11.05], [4.51, 5.19, 11.05], [0.0, 5.2, 11.04], [4.51, 2.6, 11.98], [0.0, 2.73, 12.07], [-2.14, 6.44, 12.07], [2.14, 6.44, 12.07], [0.0, 0.0, 12.66], [2.44, 3.79, 12.82], [6.57, 3.79, 12.82], [4.51, 0.22, 12.82], [0.0, 5.2, 13.82], [6.87, 1.23, 13.91], [4.51, 5.34, 13.91], [2.14, 1.23, 13.91], [4.51, 2.6, 14.74], [-2.25, 6.5, 14.74], [2.25, 6.5, 14.74], [0.0, 2.6, 14.74], [2.15, 3.96, 15.57], [-0.01, 7.69, 15.56], [-2.15, 3.97, 15.57], [4.49, 7.81, 15.66], [6.57, 1.4, 16.61], [2.43, 1.41, 16.64], [4.5, 4.99, 16.64], [-0.0, 5.21, 16.7], [-0.02, 2.48, 17.42], [-2.38, 6.57, 17.42], [2.35, 6.57, 17.42], [4.51, 2.59, 17.48], [2.27, 3.89, 18.48], [6.71, 3.91, 18.47], [4.48, 0.02, 18.47], [8.98, 0.02, 18.4], [-0.0, 5.19, 19.2], [4.49, 5.35, 19.41], [6.83, 1.25, 19.39], [2.12, 1.24, 19.42], [4.47, 2.62, 20.11], [-2.11, 6.41, 20.29], [2.1, 6.44, 20.31], [-0.03, 2.75, 20.31], [6.79, 3.88, 31.63], [0.02, 2.58, 30.91], [0.03, 5.18, 30.21], [6.78, 3.88, 29.22], [0.02, 2.58, 28.33], [0.02, 5.18, 27.44], [6.78, 3.88, 26.49], [0.01, 2.59, 25.61], [0.0, 5.19, 24.71], [6.77, 3.88, 23.8], [-0.01, 2.58, 22.98], [-0.01, 5.2, 22.03], [6.64, 3.83, 21.24], [0.03, 7.78, 31.63], [2.28, 6.48, 30.91], [6.78, 1.28, 30.21], [0.02, 7.78, 29.22], [2.28, 6.48, 28.33], [6.78, 1.28, 27.44], [0.02, 7.78, 26.49], [2.26, 6.48, 25.61], [6.76, 1.29, 24.73], [0.01, 7.79, 23.8], [2.26, 6.5, 22.98], [6.77, 1.28, 22.05], [4.49, 0.12, 21.23], [2.28, 3.88, 31.63], [4.53, 2.58, 30.91], [4.53, 5.18, 30.21], [2.28, 3.88, 29.22], [4.53, 2.58, 28.33], [4.53, 5.18, 27.44], [2.27, 3.88, 26.49], [4.51, 2.58, 25.61], [4.51, 5.18, 24.74], [2.25, 3.89, 23.8], [4.48, 2.61, 22.93], [4.5, 5.21, 22.06], [2.31, 3.86, 21.23], [4.53, 7.78, 31.63], [-2.23, 6.48, 30.91], [2.28, 1.28, 30.21], [4.53, 7.78, 29.22], [-2.23, 6.48, 28.33], [2.28, 1.28, 27.44], [4.53, 7.78, 26.49], [-2.24, 6.48, 25.61], [2.26, 1.29, 24.74], [4.52, 7.78, 23.81], [-2.28, 6.51, 22.97], [2.23, 1.28, 22.06], [4.49, 7.8, 21.19]], "largest_force_eV_per_A": 0.065}, "run_times": ["structure search with the learned potential PET-MAD and D3 (116 atoms): 297 s on 16 vCPUs (AMD EPYC).", "r²SCAN+rVV10 relaxation of a slab in our DFT code, 7 runs (52 to 116 atoms): 69 to 581 s each on 16 vCPUs (AMD EPYC, Intel Xeon).", "r²SCAN+rVV10 single point of a slab in our DFT code, 7 runs (52 to 116 atoms): 50 to 571 s each on 16 vCPUs (AMD EPYC, Intel Xeon)."]}